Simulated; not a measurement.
{"formula": "CuCoSiS4", "space_group": "Imma", "property": "refractive index and optical absorption", "method": {"name": "r²SCAN by independent particles, moved to HSE06's gap, without excitons, local fields, phonons or spin–orbit coupling", "program": "dft", "known_error": "In our tests on 54 crystals with direct gaps over 1.2 eV, it missed the refractive index measured below the gap by 3% on average, while Abbe numbers were about a quarter too high, and absorption near the edge was often only half the measured."}, "notes": ["The onsets share the error of HSE06's gap. In our tests on eight compounds of Cr, Fe, Co or Ni without moments, HSE06's gap was always wider than the measured one, by 0.5 to 2.3 eV, about as much as it lay above plain r²SCAN's.", "The remaining notes are on the crystal's structure and ground state.", "r²SCAN puts Cu's and Ag's filled d levels too high, so such a compound's gap is typically 0.6 to 1.1 eV too narrow, and can close."], "caution": "Some of these results are doubtful; see the notes after them.", "values": {"refractive_index_at_long_wavelengths": 3.27, "electronic_permittivity": 10.7, "refractive_index_at_589_nm": 4.12, "refractive_index_at_589_nm_by_polarisation": {"along a": 4.2, "along b": 4.21, "along c": 3.97}, "birefringence_at_long_wavelengths": 0.111, "birefringence_at_589_nm": 0.234, "abbe_number": null, "onset_of_direct_absorption_at_1_per_μm_eV": 1.69, "onset_above_band_gap_eV": 0.25, "onset_of_direct_absorption_at_10_per_μm_eV": 1.97, "direct_absorption_at_589_nm_per_μm": 19, "efficiency_of_an_ideal_solar_cell_0.5_μm_thick_by_direct_absorption_percent": 24.9}, "structure": {"cell": {"a": 6.801, "b": 6.753, "c": 9.481}, "sites": [["Cu", "4e", 0, 0.25, 0.6308], ["Co", "4c", 0.25, 0.25, 0.25], ["Si", "4a", 0, 0, 0], ["S", "8h", 0, 0.0261, 0.2392], ["S", "8i", 0.2664, 0.25, 0.489]], "relaxed_in": "r²SCAN", "starting_structure": "a guess, made by putting other elements into a known structure and scaling its cell"}, "ground_state": {"method": "r²SCAN", "program": "dft", "energy_above_hull_meV_per_atom": 0, "magnetic_order": "none"}, "notes_on_the_results": {"notes": ["Every transition is moved up by 0.51 eV, which makes the least direct gap 1.54 eV, as in HSE06. The band gap in HSE06 is 1.44 eV, and without phonons nothing is absorbed between the two.", "The transition across r²SCAN's least direct gap, at Γ, is weak: its Kane energy 2|p|²/m is 0.30 eV, as a mean over polarisations (0.00 along a, 0.00 along b and 0.89 along c). The first transition at that point whose mean Kane energy is 1 eV or more lies 0.78 eV higher.", "Some polarisation reaches 1 per μm at 1.62 eV, and at 1.78 eV all of them do, a spread of 0.16 eV. By axis, it is first reached at 1.78 eV along a, 1.68 eV along b and 1.62 eV along c.", "Up to 9 eV, the mean ε₂, smoothed, has a peak of 11 at 2.5 eV.", "Light of 589 nm lies above the direct gap, so the index there is the real part of a complex one, which we haven't tested and which can change fast with the wavelength. The mean index doesn't rise from 656 nm to 486, where it is 4.15 and 3.63, so it has no Abbe number.", "Sunlight (AM1.5G) offers 31.3 mA/cm² above the band gap of 1.44 eV, of which a film 500 nm thick on a mirror, with no reflection at its front, absorbs 23.9 by direct transitions. With only the radiative loss of a perfect absorber with that gap, a film's efficiency would be 24.9%.", "If this gap lies between the filled and the empty d levels of Co, HSE06 may overstate it, since in pyrite it sets such levels over 1 eV farther apart than GW does (Zhang and Jiang, 2021, Front. Chem. 9, 747972). The onsets would then be too high, and the index too low."]}, "run_times": {"this_property": ["HSE06 single point with band energies (14 atoms, 4×4×4 k-mesh, bands at 3 k-points): 36 s on 16 vCPUs (AMD EPYC).", "r²SCAN single point with independent-particle optics, 2 runs (14 atoms, 144 k-points): 27 s (1 k-point for the optics, 29 empty bands) and 5.1 min (56 empty bands) on 4 vCPUs (AMD EPYC).", "Together these used 32 vCPU-minutes."]}}